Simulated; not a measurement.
{"material": "amorphous Al₇₃La₁₇Hf₁₀ oxynitride with 29% N", "family": "amorphous high-κ oxides", "design": {"base": "Al", "second": "Hf", "second_percent": 10, "third": "La", "third_percent": 17, "fourth": null, "fourth_percent": 0, "nitrogen": 29}, "nominal_atomic_percent": {"Al": 31.01, "Hf": 4.25, "La": 7.22, "N": 16.68, "O": 40.83}, "method": "One cell of this glass, which learned potentials quenched from the melt and DFT then relaxed. One cell's values scatter about the glass's. Springs kept the hot anions from pairing. So fast a quench leaves more disorder than a real glass has, and the composition may really crystallise or unmix. VASP then calculated the cells in r²SCAN+rVV10 at one k-point, without spin. A cell counts as relaxed if no force is over 0.15 eV/Å. A learned potential proposes how the ions follow a strain or a field, and directions in which it slides are pinned. That can leave one cell's modulus a fifth too high. The moduli are Voigt's averages, an upper bound. Neighbours are counted within 1.32 times the cation's usual distance to its three nearest anions, and their means are over the cations. The mean bond length averages each kind of bond's median. The formation energy is from the elements' crystals and molecules, whose runs had their own cutoff and k-meshes, with no correction. The electrons' responses are plain r²SCAN's. The spectrum is of independent electrons on a finer mesh, with the empty bands raised by HSE06's shift. Tauc's line is fitted where α is 30,000 to 200,000 per cm, and no gap is given where it ends well below the cells' lowest transitions. The index is at 633 nm, from ε∞ in a finite field, with that spectrum's dispersion.", "check_against_measurements": {"summary": "Against measurements on dense films and bulk glasses of oxides and oxynitrides, this method's mean error, and its root-mean-square error in a change, were: density 1% low and 5% (45 cases); Young's modulus 18% low and 21% (29 cases); index 1% high and 3% (34 cases); dielectric constant κ 3% low and 37% (76 cases); Tauc gap 13% low and 23% (31 cases, and 1 with no value). Over amorphous materials of all sorts, they were 1% high and 2% for 50 bond lengths, and 1% high and 13% for 53 coordination numbers. No formation energy or thermal conductivity was compared.", "properties": {"density": {"bar": "met", "least_change_taken_as_resolved": "12%"}, "Young's modulus": {"bar": "missed, with an error in a change of 21% (23% among films), against a bar of 11% and 64% for predicting no change", "least_change_taken_as_resolved": "26%"}, "refractive index": {"bar": "missed, with an error in a change of 4.1% among films, against a bar of 3.5% and 19% for predicting no change", "least_change_taken_as_resolved": "7%"}, "dielectric constant κ": {"bar": "missed, with an error in a change of 37% (45% among films), against a bar of 15% and 90% for predicting no change", "least_change_taken_as_resolved": "57%"}, "Tauc gap": {"bar": "missed, with an error in a change of 23%, against a bar of 9% and 39% for predicting no change", "least_change_taken_as_resolved": "26%"}, "mean bond length": {"bar": "missed, with an error in a change of 2.7% among films, against a bar of 2% and 22% for predicting no change", "least_change_taken_as_resolved": "4%"}, "mean coordination number": {"bar": "missed, with an error in a change of 13% (15% among films), against a bar of 10% and 69% for predicting no change", "least_change_taken_as_resolved": "17%"}}}, "atoms_in_the_cell": {"Al": 32, "Hf": 4, "La": 7, "N": 17, "O": 41}, "density_g_per_cm3": 4.611, "youngs_modulus_gpa": 122.225, "mean_coordination": 4.93, "mean_bond_length_angstrom": 2.049, "formation_energy_ev_per_atom": -2.753, "static_dielectric_constant": 15.044, "refractive_index": 1.955, "tauc_gap_ev": 4.665, "bulk_modulus_gpa": 114.678, "shear_modulus_gpa": 46.215, "electronic_dielectric_constant": 3.709, "hse06_gap_between_levels_at_gamma_ev": 4.39, "failures": [], "structure_from_the_learned_potential": {"cubic_cell_side_angstrom": 10.745, "positions_angstrom": {"Al": [[8.851, 0.452, 7.824], [1.902, 2.61, 7.311], [0.007, 7.347, 7.718], [3.886, 2.565, 9.505], [6.278, 8.984, 3.679], [6.625, 4.157, 4.421], [8.436, 6.223, 8.498], [0.325, 1.748, 9.485], [3.469, 4.597, 3.431], [1.009, 10.321, 3.396], [3.507, 9.391, 2.108], [1.238, 8.293, 5.471], [6.603, 6.67, 6.14], [3.292, 5.062, 0.332], [4.871, 3.12, 6.669], [9.399, 5.884, 5.399], [8.67, 4.189, 1.733], [7.166, 1.175, 5.308], [2.679, 2.063, 4.524], [5.343, 0.821, 2.838], [9.582, 1.21, 1.685], [3.747, 7.355, 4.662], [6.669, 8.705, 8.44], [6.026, 5.048, 8.851], [0.948, 9.955, 7.872], [7.794, 6.731, 3.495], [3.969, 10.215, 8.912], [1.52, 5.194, 5.697], [2.063, 7.82, 10.412], [8.301, 3.089, 9.516], [6.111, 0.805, 8.154], [9.919, 6.469, 10.676]], "Hf": [[1.134, 4.643, 9.286], [8.784, 8.998, 6.135], [5.823, 4.031, 1.496], [6.326, 0.433, 0.287]], "La": [[10.142, 2.17, 4.844], [0.821, 6.402, 2.589], [5.562, 7.597, 0.678], [1.998, 2.216, 1.441], [9.256, 9.426, 10.388], [4.007, 10.611, 5.813], [3.649, 7.183, 7.777]], "N": [[2.654, 6.108, 9.69], [0.085, 9.138, 6.512], [2.033, 2.499, 9.207], [8.626, 0.418, 6.004], [7.252, 5.056, 2.629], [8.355, 9.356, 8.091], [3.315, 2.296, 6.229], [5.371, 9.805, 7.712], [2.626, 5.952, 4.363], [2.087, 3.362, 3.444], [9.092, 6.91, 6.878], [7.693, 1.391, 8.948], [4.824, 0.998, 9.545], [10.371, 5.957, 8.988], [7.191, 8.108, 5.002], [5.14, 10.156, 1.626], [6.397, 6.795, 8.099]], "O": [[3.955, 1.16, 3.728], [7.668, 3.524, 0.389], [2.944, 8.517, 5.794], [2.192, 10.524, 2.113], [10.468, 0.242, 8.706], [1.09, 8.587, 3.765], [5.532, 5.348, 10.534], [9.781, 5.445, 1.297], [7.714, 4.54, 8.643], [10.075, 3.189, 9.49], [6.327, 0.035, 4.133], [3.583, 8.709, 9.704], [10.235, 0.318, 3.032], [7.585, 2.662, 4.533], [1.195, 6.78, 6.484], [10.642, 4.677, 5.193], [4.856, 3.688, 8.414], [5.905, 1.591, 6.559], [4.051, 5.415, 1.89], [5.998, 1.967, 1.695], [1.865, 4.438, 7.283], [1.577, 4.479, 0.623], [2.578, 10.566, 7.863], [4.441, 8.59, 3.576], [9.556, 6.812, 3.867], [7.052, 7.988, 2.398], [8.38, 7.154, 10.144], [7.668, 5.531, 5.109], [2.949, 7.934, 1.287], [3.97, 3.344, 0.343], [6.652, 9.29, 10.182], [5.069, 3.796, 3.504], [1.027, 8.448, 8.883], [5.764, 4.378, 5.988], [4.895, 6.824, 5.806], [0.08, 1.126, 0.402], [0.341, 7.693, 0.524], [9.574, 2.825, 2.341], [1.568, 0.654, 4.693], [0.308, 2.065, 6.936], [8.231, 0.302, 1.012]]}}, "structure_relaxed_by_dft": {"cubic_cell_side_angstrom": 10.744, "positions_angstrom": {"Al": [[8.827, 0.443, 7.836], [1.919, 2.621, 7.318], [10.736, 7.36, 7.726], [3.887, 2.577, 9.503], [6.299, 8.972, 3.679], [6.656, 4.162, 4.417], [8.432, 6.219, 8.515], [0.319, 1.75, 9.475], [3.474, 4.602, 3.452], [1.04, 10.317, 3.369], [3.515, 9.367, 2.076], [1.232, 8.279, 5.463], [6.601, 6.618, 6.142], [3.34, 5.095, 0.314], [4.892, 3.135, 6.662], [9.419, 5.882, 5.424], [8.655, 4.182, 1.743], [7.151, 1.166, 5.294], [2.694, 2.07, 4.511], [5.335, 0.784, 2.82], [9.591, 1.199, 1.682], [3.747, 7.362, 4.648], [6.661, 8.711, 8.429], [6.012, 5.058, 8.866], [0.924, 9.967, 7.858], [7.82, 6.723, 3.515], [3.954, 10.216, 8.911], [1.513, 5.195, 5.718], [2.048, 7.825, 10.402], [8.285, 3.084, 9.53], [6.101, 0.796, 8.142], [9.899, 6.459, 10.691]], "Hf": [[1.132, 4.656, 9.297], [8.775, 8.995, 6.117], [5.794, 4.018, 1.528], [6.335, 0.452, 0.265]], "La": [[10.142, 2.139, 4.852], [0.85, 6.391, 2.568], [5.626, 7.605, 0.674], [1.98, 2.248, 1.433], [9.266, 9.422, 10.377], [4.0, 10.613, 5.806], [3.655, 7.199, 7.763]], "N": [[2.646, 6.131, 9.669], [0.074, 9.13, 6.502], [2.027, 2.504, 9.216], [8.607, 0.409, 6.013], [7.252, 5.051, 2.646], [8.35, 9.357, 8.095], [3.325, 2.328, 6.214], [5.354, 9.805, 7.704], [2.623, 5.949, 4.391], [2.093, 3.37, 3.44], [9.08, 6.909, 6.899], [7.667, 1.387, 8.962], [4.817, 1.003, 9.53], [10.356, 5.963, 8.999], [7.203, 8.072, 4.999], [5.144, 10.139, 1.593], [6.382, 6.798, 8.107]], "O": [[3.977, 1.16, 3.74], [7.638, 3.52, 0.404], [2.94, 8.515, 5.786], [2.206, 10.52, 2.069], [10.45, 0.253, 8.699], [1.125, 8.59, 3.753], [5.468, 5.357, 10.542], [9.779, 5.429, 1.308], [7.697, 4.544, 8.674], [10.059, 3.185, 9.501], [6.33, 0.016, 4.124], [3.564, 8.718, 9.712], [10.248, 0.298, 3.022], [7.592, 2.654, 4.537], [1.168, 6.779, 6.485], [10.641, 4.65, 5.23], [4.847, 3.705, 8.409], [5.896, 1.591, 6.547], [4.052, 5.404, 1.912], [5.965, 1.956, 1.693], [1.87, 4.448, 7.304], [1.604, 4.528, 0.62], [2.564, 10.559, 7.855], [4.454, 8.585, 3.558], [9.592, 6.814, 3.893], [7.099, 7.986, 2.402], [8.351, 7.142, 10.168], [7.701, 5.525, 5.1], [2.921, 7.901, 1.288], [3.978, 3.353, 0.341], [6.649, 9.312, 10.165], [5.077, 3.807, 3.535], [0.987, 8.472, 8.894], [5.81, 4.406, 6.009], [4.906, 6.832, 5.781], [0.085, 1.117, 0.394], [0.32, 7.695, 0.524], [9.573, 2.813, 2.341], [1.592, 0.653, 4.67], [0.342, 2.06, 6.915], [8.236, 0.307, 1.003]]}}, "run_times": ["melt and quench on the learned potential PET-MAD-S 1.6 (with VASP's single points, to correct its pressure), 6 runs (99 to 104 atoms): 6,847 to 7,886 s each on 4 vCPUs (AMD EPYC).", "r²SCAN+rVV10 relaxation in VASP, 6 runs (99 to 104 atoms): 248 to 742 s each on 16 vCPUs (AMD EPYC, Intel Xeon).", "r²SCAN response to a field in VASP, 4 runs (101 to 104 atoms): 1,493 to 2,293 s each on 16 vCPUs (AMD EPYC).", "r²SCAN+rVV10 force constants in VASP, 4 runs (101 to 104 atoms): 491 to 892 s each on 16 vCPUs (AMD EPYC, Intel Xeon).", "r²SCAN+rVV10 elastic constants in VASP, 6 runs (99 to 104 atoms): 1,056 to 2,303 s each on 16 vCPUs (AMD EPYC, Intel Xeon).", "HSE06 levels in VASP, 4 runs (101 to 104 atoms): 118 to 301 s each on 16 vCPUs (AMD EPYC, Intel Xeon).", "r²SCAN optical spectrum in VASP, 4 runs (101 to 104 atoms): 416 to 741 s each on 16 vCPUs (AMD EPYC, Intel Xeon)."]}